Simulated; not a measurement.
{"formula": "Rb2SnBr6", "space_group": "I4/m", "property": "orbital make-up of the electronic states", "method": {"name": "r²SCAN+rVV10, with Löwdin's projections of the states", "program": "our DFT code", "known_error": "In our tests on 61 crystals, our DFT code and VASP agreed within 0.05 eV on a centre and 1 point on a share nine times in ten, but another choice of orbitals often changes a share by 10 to 60% of itself, and typically moves a centre by 0.1 eV, or by 0.3 for an early metal's d and 0.7 for a metal's p."}, "notes": ["Our DFT code projects the states on free atoms' orbitals, made orthogonal by Löwdin's method, and our own script averages over energy, so counts and shares are approximate.", "A shell's centre is the mean energy of the middle 80% of its filled states, over all its element's atoms, and its marks are the means around their 10% and 90% points. Its count includes its share of the bonds, so a formally empty shell has one too.", "Energies are from the valence-band top, and states are counted down to −17 eV. A shell may have gaps between its marks, so its centre is a mean and needn't be a level. Weight in a distant band can pull a mark far out, and the centre too.", "The shares of the highest filled and the lowest empty state are means over any states that are degenerate with them. Those within 0.3 eV can differ, since a flatter band nearby can outweigh that state.", "The rest of the states lies in shells that aren't named, such as most elements' outer s, or in no orbital, as between the atoms. Most metals' empty p shells aren't projected on, so their neighbours' counts and shares take in part of that weight.", "These states are calculated without spin–orbit coupling, which would split Br 4p, Rb 4p and Sn 5p.", "The remaining notes are on the crystal's structure and ground state.", "The gap of a halide in r²SCAN+rVV10 is typically 25 to 35% too narrow, by our tests."], "structure": {"cell": {"a": 7.461, "c": 10.667}, "sites": [["Rb", "4d", 0, 0.5, 0.25], ["Sn", "2a", 0, 0, 0], ["Br", "4e", 0, 0, 0.2454], ["Br", "8h", 0.2314, 0.263, 0]], "relaxed_in": "r²SCAN+rVV10", "starting_structure": "a calculated one from the Open Quantum Materials Database"}, "values": {"filled_shells": {"Rb 4p": {"electrons_per_atom": 6.0, "centre_eV": -9.28, "lower_mark_eV": -9.3, "upper_mark_eV": -9.2}, "Sn 5s": {"electrons_per_atom": 1.2, "centre_eV": -7.39, "lower_mark_eV": -14.4, "upper_mark_eV": -6.4}, "Sn 5p": {"electrons_per_atom": 1.9, "centre_eV": null, "lower_mark_eV": null, "upper_mark_eV": -2.8}, "Br 4p": {"electrons_per_atom": 5.4, "centre_eV": -1.34, "lower_mark_eV": -3.3, "upper_mark_eV": -0.4}}, "shares_within_0.3_eV_of_the_valence_band_top_percent": {"Br 4p": 99, "the rest": 1}, "shares_within_0.3_eV_of_the_conduction_band_bottom_percent": {"Br 4p": 53, "Sn 5s": 39, "the rest": 8}, "shares_of_the_highest_filled_state_percent": {"Br 4p": 100}, "shares_of_the_lowest_empty_state_percent": {"Br 4p": 52, "Sn 5s": 39, "the rest": 9}}, "ground_state": {"method": "r²SCAN+rVV10", "program": "our DFT code", "energy_above_hull_meV_per_atom": 0, "magnetic_order": "none"}, "notes_on_the_results": {"notes": ["Part of Sn 5p lies far down, among the s bands, which pull its lower mark down to −13.8 eV, and can pull its centre too, which comes out at −5.88 eV, so neither is given as a value.", "The highest energy at which Rb 4p holds most of the states is −9.22 eV, and the next band begins 2.45 eV above that."]}, "run_times": {"this_property": ["Our DFT code, r²SCAN+rVV10 single point with density of states (9 atoms, 5×5×5 k-mesh, 11×11×11 k-mesh for the density of states): 20 s on 16 vCPUs (Intel Xeon)."]}}